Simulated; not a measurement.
{"formula": "TiZn3", "space_group": "P6_3/mmc", "property": "optical response and colour of a metal", "method": {"name": "r²SCAN", "program": "dft", "known_error": "In our tests on 21 metals, its reflectance near 633 nm missed the measured one by 4 percentage points in the median, but by 19 to 28 in copper, TiN and AuAl₂, and in an earlier test by 38 in VN."}, "notes": ["The spectrum is that of independent particles, without local fields or spin–orbit coupling. The free electrons' damping isn't calculated, but taken as 0.1 eV. The transitions between bands are smeared by 0.1 eV, and their lifetimes, which would smooth peaks and dips, are left out.", "A reflectance is a flat surface's at normal incidence, and the colour is that of its mirror reflection in daylight. They and ε are means over polarisations. The film is free-standing and has that mean ε, and the sunlight is AM1.5G. The sphere is far smaller than the wavelength, and a value for a range is a mean over photon energy.", "The lowest plasmon is taken as the first energy at which ε₁ rises through zero with an ε₂ under 2, or under 5 if that zero is sharp. The strongest peak of energy loss can lie far higher. Over 8 eV ε₁ often grazes zero, so the plasmon can be many eV wide, and another zero could have counted. Its energy hasn't been tested against measurement."], "structure": {"cell": {"a": 5.568, "c": 4.295}, "sites": [["Ti", "2c", "1/3", "2/3", 0.25], ["Zn", "6h", 0.8356, 0.6712, 0.25]], "relaxed_in": "r²SCAN", "starting_structure": "a calculated one from the Open Quantum Materials Database"}, "values": {"unscreened_plasma_energy_of_free_electrons_eV": 3.69, "polarisation_of_plasmon_and_onset": "none, as they are those of the mean ε", "lowest_plasmon_eV": 14.67, "interband_onset_eV": null, "reflectance_percent": {"450 nm": 48, "550 nm": 48, "633 nm": 47, "650 nm": 49}, "permittivity_at_633_nm": {"ε1": 1.4, "ε2": 15}, "interband_ε2": {"0.5 eV": 35, "0.75 eV": 43, "1 eV": 33, "1.25 eV": 28, "1.5 eV": 25, "2 eV": 15, "3 eV": 9.7, "5 eV": 23}, "colour_CIELAB": {"L*": 74, "a*": 0, "b*": 1, "C*": 1}, "sunlight_absorbed_by_an_opaque_piece_percent": 46, "daylight_through_a_10_nm_film_percent": 29, "width_of_hyperbolic_range_eV": 0.0, "absorption_of_a_small_sphere_in_water_um2_per_um3": {"400 to 700 nm": 17, "700 to 1350 nm": 5.3}, "mean_interband_ε2_from_800_to_2500_nm": 33}, "ground_state": {"method": "r²SCAN", "program": "dft", "energy_above_hull_meV_per_atom": 5, "magnetic_order": "none"}, "notes_on_the_results": {"notes": ["The free electrons' plasma energy is 3.69 eV (3.7 across c and 3.6 along c). The mean ε₁ first rises through zero at 0.58 eV, but with an ε₂ of 44 that is too damped to count as a plasmon. The lowest zero that is sharp, or has little loss, is the plasmon at 14.67 eV.", "Up to 8 eV, the mean ε₂ of the transitions between bands has local peaks of 44 at 0.8 eV and 23 at 5.1 eV. It is already over 1 at 0.3 eV, the lowest energy that is looked at, so no onset is given. A clear window, in which it stays under 1 just above the plasmon, is looked for only where the plasmon lies under 5 eV.", "At 633 nm, by axis, ε is −0.14 + 13i across c and 4.4 + 17i along c.", "Between 0.5 and 5 eV, a small sphere of it in water absorbs with its most prominent peak at 3.00 eV, where its cross-section for each volume is 28 μm² per μm³ and ε is 0.43 + 8.9i for the polarisation that absorbs most. The sphere's plasmon needs ε₁ near −3.5 and a small ε₂.", "From 0.98 eV to 1.96 eV, ε₁ is negative for one polarisation and positive for another, and that is the widest of several such stretches. But to count as hyperbolic it has to be larger in size than ε₂ in both, and no such range is 0.05 eV wide. Within that stretch it comes nearest at 1.53 eV, where ε is −8.7 + 25i across c and 8.8 + 25i along c."]}, "run_times": {"this_property": ["r²SCAN single point with independent-particle optics (8 atoms, 640 k-points, 96 bands, k·p interpolation between the k-points): 27 s on 4 vCPUs (AMD EPYC)."]}}